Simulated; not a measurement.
{"series": "CH3N(CH)CH2* → CH3NCH2* + CH*, on the clean faces of conductors", "what_changes": "the face", "about": "These values are gathered from the members' own records, and the series may have further members that aren't given here. A pair of members is compared in the methods that have both. The methods disagree on it if two put it in opposite orders, each by more than any stated margin, and it's otherwise too close to tell if one is within that margin. Signs are counted likewise. A percentage is null where the mean size is within the margin. Agreement between methods doesn't show that they're right.", "quantities": [{"quantity": "the reaction's energy, in eV", "methods_and_checks": ["Plane-wave PAW DFT. rev-vdW-DF2 made the structures and vibrations, from starts that learned potentials proposed, and r²SCAN+rVV10, optB88-vdW and RPBE are single points on those structures. optB88-vdW is close kin to rev-vdW-DF2, so their agreement shows little, and RPBE has no dispersion, so it binds large fragments too weakly. A star marks what is adsorbed. Each fragment is alone in its cell on a clean face, where a film that grows is crowded and rough. Energies are electronic, with no zero-point energy unless they say so. Against 9 binding energies of H, O and small molecules on Ru, Rh and Ir, derived from measurements, the mean absolute error was 0.33 eV (29% of the mean size) in rev-vdW-DF2, 0.49 (43%) in r²SCAN+rVV10, 0.33 (29%) in optB88-vdW and 0.29 (25%) in RPBE. In rev-vdW-DF2, all of them were too strong. RPBE's error is mostly that of NH₃ and two alkanes, which it binds too weakly or not at all. In rev-vdW-DF2, 7 differences between them of over 0.2 eV (0.61 on average) were 25% off, and 100% had the right sign. So rev-vdW-DF2 missed our pass mark (0.2 eV and 25%, with differences under 50% off and 85% right in sign). Trends between faces are barely tested. No measured case had a halogen, a precursor or a large ligand, or was on Mo or a compound."], "members": [{"member": "NiAl(100)", "rev-vdW-DF2": -0.54, "r²SCAN+rVV10": -0.61, "optB88-vdW": -0.61, "RPBE": -0.68}, {"member": "Ni₂Al₃(10-11)", "rev-vdW-DF2": -1.4, "r²SCAN+rVV10": -1.55, "optB88-vdW": -1.46, "RPBE": -1.53}, {"member": "Pt(111)", "rev-vdW-DF2": -0.15, "r²SCAN+rVV10": -0.37, "optB88-vdW": -0.06, "RPBE": 0.21}, {"member": "RhAl(110)", "rev-vdW-DF2": 0.44, "r²SCAN+rVV10": 0.39, "optB88-vdW": 0.36, "RPBE": 0.8}, {"member": "RuAl(100)", "rev-vdW-DF2": 0.37, "r²SCAN+rVV10": 0.53, "optB88-vdW": 0.29, "RPBE": 0.16}], "agreement": {"margin": 0.05, "all methods but RPBE": {"on_each_member's_sign": {"agree": 5, "disagree": 0}, "on_each_pair's_order": {"agree": 9, "disagree": 1}}, "all methods": {"on_each_member's_sign": {"agree": 4, "disagree": 1}, "on_each_pair's_order": {"agree": 8, "disagree": 1, "too_close_to_tell": 1}}, "r²SCAN+rVV10 against rev-vdW-DF2": {"on_each_member's_sign": {"agree": 5, "disagree": 0}, "on_each_pair's_order": {"agree": 9, "disagree": 1}, "mean_difference": -0.066, "mean_absolute_difference_as_percent_of_the_mean_size": 22.4, "mean_absolute_difference_in_changes_between_members_as_percent_of_their_mean_size": 18.7}, "optB88-vdW against rev-vdW-DF2": {"on_each_member's_sign": {"agree": 5, "disagree": 0}, "on_each_pair's_order": {"agree": 10, "disagree": 0}, "mean_difference": -0.04, "mean_absolute_difference_as_percent_of_the_mean_size": 13.1, "mean_absolute_difference_in_changes_between_members_as_percent_of_their_mean_size": 7.8}, "RPBE against rev-vdW-DF2": {"on_each_member's_sign": {"agree": 4, "disagree": 1}, "on_each_pair's_order": {"agree": 9, "disagree": 0, "too_close_to_tell": 1}, "mean_difference": 0.048, "mean_absolute_difference_as_percent_of_the_mean_size": 41.4, "mean_absolute_difference_in_changes_between_members_as_percent_of_their_mean_size": 35.7}}}, {"quantity": "the barrier, as the rise from the reactants to the highest of them, the top and the products, in eV", "methods_and_checks": ["Plane-wave PAW DFT. rev-vdW-DF2 made the structures and vibrations, from starts that learned potentials proposed, and r²SCAN+rVV10, optB88-vdW and RPBE are single points on those structures. optB88-vdW is close kin to rev-vdW-DF2, so their agreement shows little, and RPBE has no dispersion, so it binds large fragments too weakly. A star marks what is adsorbed. Each fragment is alone in its cell on a clean face, where a film that grows is crowded and rough. Energies are electronic, with no zero-point energy unless they say so. Against 15 barriers of small molecules on Ru, Rh, Ir and NiAl, derived from measurements (three are those of functionals that match molecular beams, one of them RPBE), the mean absolute error was 0.41 eV (46% of the mean size) in rev-vdW-DF2, 0.50 (55%) in r²SCAN+rVV10, 0.35 (39%) in optB88-vdW and 0.16 (18%) in RPBE. On average rev-vdW-DF2 put the 7 from the gas 0.56 eV (77%) too low, the 5 splittings on the surface 0.29 eV (31%) too low and the 3 recombinations 0.28 eV (22%) too high. In rev-vdW-DF2, 29 differences between them of over 0.2 eV (0.87 on average) were 58% off, and 86% had the right sign. So rev-vdW-DF2 missed our pass mark (0.2 eV and 25%, with differences under 50% off and 85% right in sign). RPBE met it. Trends between faces are barely tested. No measured case had a halogen, a precursor or a large ligand, or was on Mo or a silicide."], "members": [{"member": "NiAl(100)", "rev-vdW-DF2": 1.14, "r²SCAN+rVV10": 1.22, "optB88-vdW": 1.06, "RPBE": 1.06}, {"member": "Ni₂Al₃(10-11)", "rev-vdW-DF2": 1.03, "r²SCAN+rVV10": 1.16, "optB88-vdW": 0.96, "RPBE": 0.93}, {"member": "Pt(111)", "rev-vdW-DF2": 1.31, "r²SCAN+rVV10": 1.26, "optB88-vdW": 1.36, "RPBE": 1.6}, {"member": "RhAl(110)", "rev-vdW-DF2": 1.33, "r²SCAN+rVV10": 1.34, "optB88-vdW": 1.34, "RPBE": 1.61}, {"member": "RuAl(100)", "rev-vdW-DF2": 1.01, "r²SCAN+rVV10": 1.13, "optB88-vdW": 0.95, "RPBE": 0.96}], "agreement": {"margin": 0.05, "all methods but RPBE": {"on_each_member's_sign": {"agree": 5, "disagree": 0}, "on_each_pair's_order": {"agree": 7, "disagree": 0, "too_close_to_tell": 3}}, "all methods": {"on_each_member's_sign": {"agree": 5, "disagree": 0}, "on_each_pair's_order": {"agree": 7, "disagree": 0, "too_close_to_tell": 3}}, "r²SCAN+rVV10 against rev-vdW-DF2": {"on_each_member's_sign": {"agree": 5, "disagree": 0}, "on_each_pair's_order": {"agree": 7, "disagree": 0, "too_close_to_tell": 3}, "mean_difference": 0.058, "mean_absolute_difference_as_percent_of_the_mean_size": 6.7, "mean_absolute_difference_in_changes_between_members_as_percent_of_their_mean_size": 51.1}, "optB88-vdW against rev-vdW-DF2": {"on_each_member's_sign": {"agree": 5, "disagree": 0}, "on_each_pair's_order": {"agree": 8, "disagree": 0, "too_close_to_tell": 2}, "mean_difference": -0.03, "mean_absolute_difference_as_percent_of_the_mean_size": 4.6, "mean_absolute_difference_in_changes_between_members_as_percent_of_their_mean_size": 37.0}, "RPBE against rev-vdW-DF2": {"on_each_member's_sign": {"agree": 5, "disagree": 0}, "on_each_pair's_order": {"agree": 8, "disagree": 0, "too_close_to_tell": 2}, "mean_difference": 0.068, "mean_absolute_difference_as_percent_of_the_mean_size": 13.7, "mean_absolute_difference_in_changes_between_members_as_percent_of_their_mean_size": 123.9}}}]}